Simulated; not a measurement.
{"formula": "C13H14N2O2", "space_group": "P-1", "property": "band gap", "method": {"name": "HSE06, without phonons or spin–orbit coupling, but for the values that name the coupling", "program": "dft", "known_error": ""}, "notes": ["Coordinates of k are in the reciprocal axes of the conventional cell."], "structure": {"cell": {"a": 5.028, "b": 8.97, "c": 12.753, "alpha": 76.73, "beta": 82.82, "gamma": 79.6}, "sites": [["C", "2i", 0.0355, 0.3417, 0.2576], ["C", "2i", 0.072, 0.442, 0.1586], ["C", "2i", 0.1305, 0.435, 0.8767], ["C", "2i", 0.1684, 0.2587, 0.6115], ["C", "2i", 0.207, 0.6361, 0.6767], ["C", "2i", 0.2607, 0.9957, 0.7397], ["C", "2i", 0.2567, 0.8707, 0.9364], ["C", "2i", 0.3092, 0.3402, 0.5151], ["C", "2i", 0.3461, 1.0028, 0.8486], ["C", "2i", 0.3704, 0.4137, 0.8111], ["C", "2i", 0.4101, 0.5126, 0.7115], ["C", "2i", 0.4314, 0.8966, 0.4166], ["C", "2i", 0.4492, 0.7506, 0.5041], ["H", "2i", 0.0404, 0.0046, 0.743], ["H", "2i", 0.0358, 0.8786, 0.9438], ["H", "2i", 0.0845, 0.8357, 0.5659], ["H", "2i", 0.0998, 0.3573, 0.9543], ["H", "2i", 0.1922, 0.2456, 0.2856], ["H", "2i", 0.2615, 0.4252, 0.1089], ["H", "2i", 0.2229, 0.4531, 0.4722], ["H", "2i", 0.2557, 0.1147, 0.8679], ["H", "2i", 0.3173, 0.8733, 1.0151], ["H", "2i", 0.3514, 0.885, 0.7189], ["H", "2i", 0.3426, 0.7576, 0.918], ["H", "2i", 0.4, 0.5085, 0.3358], ["H", "2i", 0.4331, 0.003, 0.1575], ["H", "2i", 0.467, 0.6803, 0.1637], ["O", "2i", 0.0569, 0.7062, 0.3451], ["O", "2i", 0.2492, 0.0077, 0.4108], ["N", "2i", 0.2373, 0.7436, 0.5792], ["N", "2i", 0.3394, 0.1172, 0.6513]], "relaxed_in": "r²SCAN+rVV10", "starting_structure": "a measured one from the Crystallography Open Database"}, "values": {"band_gap_eV": 2.52, "gap_type": "direct", "valence_top_at": "zone-boundary point k = (0.5, 0, 0.5)", "conduction_bottom_at": "zone-boundary point k = (0.5, 0, 0.5)", "least_direct_gap_eV": 2.52, "band_gap_with_spin_orbit_eV": 2.52}, "ground_state": {"method": "r²SCAN+rVV10", "program": "dft", "energy_above_hull_meV_per_atom": 161, "band_gap_eV": 1.82, "magnetic_order": "none"}, "notes_on_the_results": {"notes": ["Spin–orbit coupling doesn't change the gap in r²SCAN on this structure, and so is taken not to change HSE06's.", "The remaining notes are on the crystal's structure and ground state.", "Its volume ends 8% smaller than in the measured structure from which it began. The calculation leaves out thermal and zero-point expansion."]}, "run_times": {"this_property": ["HSE06 single point with band energies (62 atoms, 24 k-points, bands at 4 k-points): 72 s on 32 vCPUs (Intel Xeon).", "r²SCAN single point, 2 runs (62 atoms): 15 s (24 k-points) and 29 s (80 k-points) on 16 vCPUs (Intel Xeon).", "r²SCAN single point with band energies, 3 runs (62 atoms, 24 k-points): from 16 s (bands at 30 k-points) to 48 s (bands at 81 k-points) on 16 vCPUs (Intel Xeon), summing to 97 s.", "r²SCAN+SOC single point with band energies (62 atoms, 24 k-points, with a search for the band edges over many further k-points): 54 s on 16 vCPUs (Intel Xeon).", "Together these used 90 vCPU-minutes.", "Of these, the runs added for a study of the band edges with spin–orbit coupling (methods run: r²SCAN, r²SCAN+SOC) used 52 vCPU-minutes.", "A calculation may also rest on runs that weren't added for it."]}}